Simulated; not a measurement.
{"formula": "Na2NiBr4", "space_group": "Cmmm", "property": "Bader charges", "method": {"name": "r²SCAN+U+rVV10 (U = 2.4 eV on Ni), with Bader's analysis of the density", "program": "our DFT code", "known_error": "In our tests on over 100 crystals, our DFT code's and VASP's mean charges of an element differed by 0.01 e in the median, and by about 0.3 e at most, in perchlorates, where our DFT code's match a calculation with all the electrons."}, "notes": ["Sites are numbered by element in the order of the structure's list, and are given only where an element's atoms differ by 0.05 e or more.", "A Bader charge is not an oxidation state: in a salt it's usually smaller, and in an alloy it also counts how the atoms share the space.", "Our own script averages the atoms' charges, and gives any maximum of the density on a bond between two like atoms of a non-metal or metalloid to those atoms.", "The remaining notes are on the crystal's structure and ground state.", "In our tests on five chlorides and bromides, the gap in r²SCAN with a U was up to 1.5 eV too narrow.", "r²SCAN+U+rVV10 can choose the wrong magnetic order, or give one to a crystal that really has none."], "structure": {"cell": {"a": 8.439, "b": 11.481, "c": 3.865}, "sites": [["Na", "4e", 0.25, 0.25, 0], ["Ni", "2c", 0.5, 0, 0.5], ["Br", "4g", 0.2907, 0, 0], ["Br", "4j", 0, 0.2745, 0.5]], "relaxed_in": "r²SCAN+U+rVV10 (U = 2.4 eV on Ni)", "starting_structure": "a calculated one, made by putting other elements into a structure from the Materials Project or the Crystallography Open Database and relaxing it with the learned potential PET-OMat"}, "values": {"mean_charges_e": {"Na": 0.87, "Ni": 1.04, "Br": -0.69}, "charges_of_unlike_sites_e": {"Br1": -0.64, "Br2": -0.75}, "mean_basin_volumes_Å3": {"Na": 9.2, "Ni": 11.7, "Br": 37.4}}, "ground_state": {"method": "r²SCAN+U+rVV10", "program": "our DFT code", "energy_above_hull_meV_per_atom": 41, "magnetic_order": "antiferromagnetic"}, "notes_on_the_results": {"notes": ["The basins leave out 4% of the cell, where the density is under 0.001 electrons per bohr³."]}, "run_times": {"this_property": ["Our DFT code, r²SCAN+U+rVV10 single point with Bader charges (14 atoms, 120 k-points, spin-polarised): 20 s on 16 vCPUs (Intel Xeon)."]}}